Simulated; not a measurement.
{"formula": "ScFeRu2C", "space_group": "P4/mmm", "property": "magnetocrystalline anisotropy and orbital moments", "method": {"name": "r²SCAN with spin–orbit coupling, in the projected form, by second variation, summed by tetrahedra", "program": "dft", "known_error": "On 20 ferromagnetic metals in our tests, given their measured structures and orders, it had the measured easy direction for 16 and the anisotropy constant within a factor of two for 10, but another order can reverse its sign. r²SCAN has no unique form for spins that can tilt. On 60 random magnets with small cells, in the DFT code but with smearing, older PAW data and coarser k-meshes, the spin–orbit part in its multicollinear form, which we trust less, differed from the projected form's by a median of 21%, and had the other sign for 6. In the projected form, second variation came within 10% of self-consistent runs for 56 of the 58 of those that had both."}, "notes": ["The anisotropy is for 0 K, and includes the dipolar energy. We haven't tested the orbital moments against measurements.", "The remaining notes are on the crystal's structure and ground state.", "r²SCAN puts the magnetic metals Cr, Fe and Co too low in energy beside many of their compounds, so one that has been made can seem unstable, most of all where that element is among its competing phases.", "r²SCAN can give a metal moments that are too large, or that the real one lacks, and can choose the wrong order."], "structure": {"cell": {"a": 4.113, "c": 3.82}, "sites": [["Sc", "1a", 0, 0, 0], ["Fe", "1c", 0.5, 0.5, 0], ["Ru", "2e", 0, 0.5, 0.5], ["C", "1d", 0.5, 0.5, 0.5]], "relaxed_in": "r²SCAN", "starting_structure": "a calculated one from the Alexandria database"}, "values": {"anisotropy_constant_MJ_per_m3": 0.38, "anisotropy_energy_meV_per_magnetic_atom": 0.15, "easy_axis": "c", "direction_is_clear_of_the_k_point_error": true, "orbital_moments_μB": {"spins along c": {"Fe": 0.076, "C": 0.002}, "spins along a": {"Fe": 0.035, "C": -0.002}}}, "ground_state": {"method": "r²SCAN", "program": "dft", "energy_above_hull_meV_per_atom": 38, "magnetic_order": "antiferromagnetic"}, "notes_on_the_results": {"notes": ["In the calculated order, spins are parallel out to 3.82 Å, and opposed in all of the Fe–Fe pairs at 4.11 Å and in all at 5.61 Å. The real crystal's pattern can be another.", "Spin–orbit coupling is added to the collinear state by second variation. In r²SCAN the spin moments within atomic spheres are Fe ±2.37 μB.", "The easy axis is c. Spins at right angles to it, along a, cost 0.152 meV per magnetic atom more, so K = 0.376 MJ/m³, to within about 0.037 from the k-points and how they are summed.", "In meV per magnetic atom, the energy along a less that along c is made of +0.160 from spin–orbit coupling in second variation with smearing, −0.030 from removing the smearing and +0.022 from the dipolar fields between the atoms (without a sample's shape). Half the change in each element's spin–orbit energy is Sc −0.002, Fe −0.067, Ru +0.232, C +0.000. That splits what two elements cause together equally between them, and would add up to the first part if second order were exact.", "Orbital moments are means over a site's atoms, projected on orthogonalised (Löwdin) atomic orbitals, in second variation, and positive where parallel to the atom's spin.", "The dipolar part is summed over the spin density of the run without spin–orbit coupling. It leaves out each atom's field on itself, taking an atom to be all the points that lie nearest to it. With touching spheres as the atoms, it would be +0.010 meV per magnetic atom, in place of +0.022.", "In its projected form, r²SCAN sees the spin density only along the direction that is being tested, so a tilt of the spins away from that direction has no exchange field.", "The finest k-mesh has 3,456 points. The directions' energies are summed on it by tetrahedra, which have no smearing but converge more slowly with the k-mesh. The density, the spin and orbital moments and the elements' shares have a Gaussian smearing of 0.1 eV. The PAW data and the cutoff, of 561 eV, are the defaults of the DFT code."]}, "run_times": {"this_property": ["r²SCAN single point (10 atoms, 432 k-points, spin-polarised): 68 s on 4 vCPUs (Intel Xeon).", "NumPy and SciPy, dipolar sum over the spin density: 12 s on 4 vCPUs (Intel Xeon).", "r²SCAN single point with force-theorem magnetic anisotropy, continued from the converged state (10 atoms, 432 k-points, 3,456-point k-mesh for the non-self-consistent bands, spin-polarised): 8.9 min on 4 vCPUs (Intel Xeon).", "Together these used 41 vCPU-minutes."]}}